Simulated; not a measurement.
{"formula": "BeIn2Se4", "space_group": "I-42m", "property": "relaxed structure and formation energy", "method": {"name": "r²SCAN+rVV10", "program": "dft"}, "notes": ["A learned potential took the relaxation's first steps, and DFT finished it. No distortion of lower symmetry was looked for, except any that an order of spins or orbitals brings, so the crystal may be unstable against one.", "The hull is built from a list of measured and predicted phases of these elements, in the same method. Most of those were relaxed by a learned potential and then loosely by DFT, which in a few left the potential's cell as it was.", "The formation energy is relative to hcp Be, fcc In and trigonal Se.", "The gap in r²SCAN+rVV10 is typically 20 to 30% too narrow, by our tests."], "values": {"formation_energy_eV_per_atom": -0.752, "energy_above_hull_meV_per_atom": 0, "cohesive_energy_eV_per_atom": 3.61, "band_gap_eV": 1.54, "gap_is_direct": true, "least_direct_gap_eV": 1.54, "density_g_per_cm3": 5.14, "volume_Å3_per_atom": 25.61, "magnetic_order": "none", "dimensions_of_bonding": 3, "is_polar": false, "nearest_neighbours_Å": {"Be–Se": 2.25, "In–Se": 2.59}, "neighbours": {"Be": "4 Se at 2.25 Å [BeSe₄ tetrahedron, angles 103 to 122°]", "In": "4 Se at 2.59 Å [InSe₄ tetrahedron, angles 104 to 112°]", "Se": "1 Be at 2.25 Å and 2 In at 2.59 Å"}, "shortest_distances_of_other_pairs_Å": {"Be–In": 3.94}, "lowest_mixture_of_other_formulas": [{"formula": "In2Se3", "space_group": "I4_1/amd", "share_of_atoms": 0.714, "formation_energy_eV_per_atom": -0.674, "structure_is_by_analogy": true}, {"formula": "BeSe", "space_group": "F-43m", "share_of_atoms": 0.286, "formation_energy_eV_per_atom": -0.943, "structure_is_from": "the Materials Project"}], "energy_above_that_mixture_meV_per_atom": -1}, "structure": {"cell": {"a": 5.781, "c": 10.726}, "sites": [["Be", "2a", 0, 0, 0], ["In", "4d", 0, 0.5, 0.25], ["Se", "8i", 0.2413, 0.2413, 0.1011]], "relaxed_in": "r²SCAN+rVV10", "before_relaxation": {"source": "a calculated one, made by putting other elements into a structure from the Materials Project or the Crystallography Open Database and relaxing it with the learned potential PET-OMat", "space_group": "I-42m", "cell": {"a": 5.92, "c": 10.726}, "sites": [["Be", "2a", 0, 0, 0], ["In", "4d", 0, 0.5, 0.25], ["Se", "8i", 0.2372, 0.2372, 0.1008]]}}, "notes_on_the_results": {"notes": ["Through its 4 Se, Be shares corners with 8 In. Through its 4 Se, In shares corners with 4 Be and 4 In (In–Se–In 104°).", "Another structure of this formula, one built by analogy with a form of ZnIn₂Se₄, in space group I-4, lies 3 meV per atom above the crystal, which counts as a tie, and its volume is about 2% smaller.", "The relaxed crystal is itself among the listed phases, one built by analogy with a form of ZnIn₂Se₄.", "No moments survive from a start with parallel spins.", "The band gap is direct, at Γ."], "on_the_method": {"known_error": "On compounds with a large volume per atom in our tests, it missed measured formation enthalpies by 0.06 eV per atom and volumes by 1.7% on average. Its competing phases and elements may have used any of our builds. Put on one zero, their energies agreed within 0.13 meV per atom in nine of ten, but about one magnetic run in fifty ended in another state."}}, "run_times": {"relaxation_and_ground_state": ["r²SCAN+rVV10 single point, 2 runs (7 atoms): 7 s (245 k-points) and 10 s (75 k-points, spin-polarised) on 4 vCPUs (Intel Xeon 6975P-C).", "r²SCAN+rVV10 relaxation (7 atoms, 75 k-points, 6 steps): 16 s on 4 vCPUs (Intel Xeon Platinum 8488C).", "r²SCAN+rVV10 single point with band energies, 2 runs (7 atoms, 75 k-points): 4 s (bands at 3 k-points) and 7 s (bands at 38 k-points) on 4 vCPUs.", "Together these used 2.9 vCPU-minutes."]}}